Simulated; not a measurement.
{"formula": "MgCrAu6", "space_group": "P4/mmm", "property": "relaxed structure and formation energy", "method": {"name": "r²SCAN", "program": "dft", "known_error": "On magnetic metals in our tests, it missed measured formation enthalpies by 0.08 eV per atom and volumes by 2% on average. Its competing phases and elements may have used any of our builds. Put on one zero, their energies agreed within 0.13 meV per atom in nine of ten, but about one magnetic run in fifty ended in another state."}, "notes": ["A learned potential took the relaxation's first steps, and DFT finished it. No distortion of lower symmetry was looked for, except any that an order of spins or orbitals brings, so the crystal may be unstable against one.", "The values with spin–orbit coupling rest on a further run, with no atom moved and the spins started along c. All the others leave it out.", "The hull is built from a list of measured and predicted phases of these elements, in the same method. Most of those were relaxed by a learned potential and then loosely by DFT, which in a few left the potential's cell as it was.", "In our tests the cohesive energies of 22 transition metals missed by 0.4 eV per atom on average, and a compound carries its elements' errors in proportion.", "The states at the Fermi level are averaged over about 0.1 eV.", "A label such as Au1 counts that element's sites, in the structure's order.", "The formation energy is relative to hcp Mg, antiferromagnetic bcc Cr and fcc Au.", "Our list of phases has no other structure of this formula, so none was compared.", "r²SCAN puts the magnetic metals Cr, Fe and Co too low in energy beside many of their compounds, so one that has been made can seem unstable, most of all where that element is among its competing phases. In our tests, the formation energies of CoSb, Co₂P, Zr₂Co, HfCo₂, FeGe, FeSi and Cr₃Si lay about 0.1 to 0.2 eV per atom above measured ones, but those of Pt's alloys with Cr or Fe (CrPt₃, FePt, FePt₃ and Fe₃Pt) lay about as far below.", "r²SCAN can give a metal moments that are too large, or that the real one lacks, and can choose the wrong order."], "caution": "Some of these results are doubtful; see the notes after them.", "values": {"formation_energy_eV_per_atom": -0.218, "energy_above_hull_meV_per_atom": 33, "cohesive_energy_eV_per_atom": 3.44, "band_gap_eV": 0.0, "states_at_fermi_level_per_eV_per_atom": 0.34, "unenhanced_sommerfeld_coefficient_mJ_per_K2_per_mol_of_atoms": 0.8, "density_g_per_cm3": 15.18, "volume_Å3_per_atom": 17.2, "magnetic_order": "ferromagnetic", "kind_of_order_is_decided_in_this_method": false, "net_moment_μB_per_formula_unit": 4.49, "formation_energy_with_spin_orbit_eV_per_atom": -0.228, "band_gap_with_spin_orbit_eV": 0.0, "states_at_fermi_level_with_spin_orbit_per_eV_per_atom": 0.36, "dimensions_of_bonding": 3, "is_polar": false, "nearest_neighbours_Å": {"Au–Au": 2.89, "Cr–Au": 2.89, "Mg–Au": 2.89}, "neighbours": {"Mg": "12 Au (4 at 2.89 and 8 at 2.90 Å) [cuboctahedron]", "Cr": "12 Au at 2.89 Å [cuboctahedron]", "Au1": "4 Mg at 2.89 Å and 8 Au at 2.90 Å [cuboctahedron]", "Au2": "4 Cr at 2.89 Å and 8 Au at 2.89 Å [cuboctahedron]", "Au3": "8 Au (6 at 2.89 and 2 at 2.90 Å), 2 Cr at 2.89 Å and 2 Mg at 2.90 Å [cuboctahedron]"}, "lowest_mixture_of_other_formulas": [{"formula": "Mg3Au10", "space_group": "P6_3/m", "share_of_atoms": 0.542, "formation_energy_eV_per_atom": -0.382, "structure_is_by_analogy": true}, {"formula": "CrAu4", "space_group": "I4/m", "share_of_atoms": 0.347, "formation_energy_eV_per_atom": -0.08, "structure_is_from": "the Materials Project"}, {"formula": "CrAu", "space_group": "P4/mmm", "share_of_atoms": 0.111, "formation_energy_eV_per_atom": -0.147, "structure_is_by_analogy": true}], "energy_above_that_mixture_meV_per_atom": 33}, "structure": {"cell": {"a": 4.093, "c": 8.215}, "sites": [["Mg", "1a", 0, 0, 0], ["Cr", "1b", 0, 0, 0.5], ["Au", "1c", 0.5, 0.5, 0], ["Au", "1d", 0.5, 0.5, 0.5], ["Au", "4i", 0, 0.5, 0.2509]], "relaxed_in": "r²SCAN", "before_relaxation": {"source": "a calculated one from the Alexandria database", "space_group": "P4/mmm", "cell": {"a": 4.124, "c": 8.328}, "sites": [["Mg", "1a", 0, 0, 0], ["Cr", "1b", 0, 0, 0.5], ["Au", "1c", 0.5, 0.5, 0], ["Au", "1d", 0.5, 0.5, 0.5], ["Au", "4i", 0, 0.5, 0.2516]]}}, "notes_on_the_results": {"notes": ["The magnetic order is undecided, since the lowest states are too close to rank with confidence."]}, "run_times": {"relaxation_and_ground_state": ["The learned potential PET-OMat, first guess at the structure, which DFT may not use (8 atoms): 7 s on 4 vCPUs (Intel Xeon).", "r²SCAN single point, 8 runs (spin-polarised): from 10 s (8 atoms, 64 k-points) to 32 s (8 atoms, 720 k-points) on 4 vCPUs (AMD EPYC), summing to 2.9 min.", "r²SCAN single point, 6 runs (spin-polarised): from 8 s (16 atoms, 200 k-points, light settings) to 46 s (32 atoms, 96 k-points, light settings) on 16 vCPUs (AMD EPYC), summing to 1.8 min.", "r²SCAN relaxation, 2 runs (spin-polarised): 14 s (8 atoms, 294 k-points, 5 steps) and 19 s (16 atoms, 150 k-points, 4 steps) on 16 vCPUs (AMD EPYC).", "r²SCAN relaxation (16 atoms, 150 k-points, spin-polarised, 5 steps): 5.5 min on 16 vCPUs (AMD EPYC).", "r²SCAN single point, 2 runs (16 atoms, 360 k-points, spin-polarised): 2.3 to 2.6 min each on 16 vCPUs (AMD EPYC).", "r²SCAN single point with band energies (8 atoms, 720 k-points, bands at 160 k-points, spin-polarised): 24 s on 16 vCPUs (AMD EPYC).", "r²SCAN single point with density of states (8 atoms, 128 k-points, 1,024-point k-mesh for the density of states, spin-polarised): 13 s on 16 vCPUs (AMD EPYC).", "r²SCAN+SOC single point with density of states (8 atoms, 128 k-points, 1,024-point k-mesh for the density of states): 24 s on 16 vCPUs (AMD EPYC).", "Together these used 3.9 vCPU-hours."]}}